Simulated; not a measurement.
{"formula": "CoSeO3·2H2O", "space_group": "P2_1/c", "property": "a calculation that gave no result", "of": {"calculation": "magnetocrystalline anisotropy", "settings": {"functional": "r2SCAN", "self-consistent": false}}, "method": {"name": "magnetocrystalline anisotropy, for the crystal as relaxed in r²SCAN+U (U = 2.3 eV on Co)", "program": "dft"}, "notes": ["The remaining notes are on the crystal's structure and ground state.", "In our tests on oxides, the gap in r²SCAN with a U missed measured ones by 0.5 eV on average, and was about as often too wide as too narrow.", "r²SCAN+U can choose the wrong magnetic order, or give one to a crystal that really has none."], "structure": {"cell": {"a": 6.511, "b": 8.72, "c": 9.29, "beta": 125.73}, "sites": [["Co", "4e", 0.1729, 0.1357, 0.0219], ["H", "4e", 0.0917, 0.1285, 0.6476], ["H", "4e", 0.3081, 0.0692, 0.629], ["H", "4e", 0.3057, 0.5173, 0.8009], ["H", "4e", 0.4344, 0.1462, 0.3775], ["Se", "4e", 0.2296, 0.656, 0.3372], ["O", "4e", 0.0841, 0.6694, 0.7649], ["O", "4e", 0.1412, 0.5963, 0.4706], ["O", "4e", 0.1662, 0.1396, 0.582], ["O", "4e", 0.4098, 0.0618, 0.2967], ["O", "4e", 0.4654, 0.2046, 0.0041]], "relaxed_in": "r²SCAN+U (U = 2.3 eV on Co)", "starting_structure": "a measured one from the Crystallography Open Database"}, "ground_state": {"method": "r²SCAN+U", "program": "dft", "energy_above_hull_meV_per_atom": 0, "magnetic_order": "antiferromagnetic"}, "notes_on_the_results": {"notes": ["The anisotropy is not settled, since the spins' response to spin–orbit coupling comes out unstable. An unstable response may be the method's fault, or the calculated collinear order may be no minimum."]}, "run_times": {"this_calculation": ["r²SCAN single point with force-theorem magnetic anisotropy, stopped by an error, 3 runs (88 atoms, 18 k-points, spin-polarised): 4.1 to 6.7 min each on 16 vCPUs (AMD EPYC), summing to 17 min."]}}